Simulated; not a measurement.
{"material": "amorphous HfAl₂O₅", "defect": "Cl in place of O", "method": "These results are calculated by density functional theory, in the hybrid HSE06 unless a key names another functional. The film is modelled by 6 periodic cells, with no surface, which were chosen from 8 for a low energy and a wide gap. First the learned potential PET-MAD-S 1.6 quenched them from the melt at about 70 K/ps, with springs to keep hot anions from pairing. r²SCAN then aged each by keeping whichever of over 100 local disturbances lowered it, and r²SCAN+rVV10 relaxed it to zero stress. Plain r²SCAN then relaxed its atoms once more. Each site is a random O atom of a cell. The film only relaxes about the defect, and isn't melted or annealed with it, so an impurity that was there during growth may be bonded otherwise. Our plane-wave PAW DFT code relaxed each charge at fixed volume and spin, first in r²SCAN (500 eV) from distorted starts and from the neighbouring charges' structures, and then in HSE06 (450 eV) from the best of those, at the k-point (¼, ¼, ¼), with Γ too for the band edges. Spin–orbit coupling and zero-point motion are left out. Charged cells have Kumagai and Oba's correction, and vertical levels that of Gake et al., both in our own code, with the film's dielectric constants from perturbation theory in r²SCAN, at Γ in one to three of its cells.", "known_error": "In our tests, mostly on vacancies, H and main-group guests in oxides and nitrides, a site's thermodynamic level in HSE06 moved by 0.05 eV in VASP at the same structures (root mean square), by 0.2 in a cell four times as large, and by 0.2 with 60% more starts, which moved a mean of six sites by 0.1. Most hardly moved, and a few by 1 eV or more. Those starts moved HSE06's vertical levels by 0.4 eV, and formation energies in both HSE06 and r²SCAN by 0.2, apart from two sites in Si₃N₄. Where we compared them, HSE06's gaps of such cells lay from about 1.5 eV under measured ones (SiO₂ and AlN) to about 1 over (Nb₂O₅), so whether a level near an edge is in a real film's gap isn't settled.", "check_against_measurements": "In HSE06, eleven vertical levels in amorphous oxides were 0.9 eV from measured absorption, photoemission and detrapping energies (root mean square), which misses our bar of 0.6, though an absorption also has the attraction that these leave out. The error in a change was 1.2 eV, against 2.1 for predicting none. HSE06's thermodynamic levels in two silicate glasses failed against redox potentials in melts: under 80% of pairs were in order, and changes were worse than predicting none. A melt compensates each charge and these cells don't, and the errors follow the defect's charge, by about 1 eV for each unit.", "definitions": "A level is the Fermi level at which two relaxed charges are equal in energy, whatever barrier lies between them. A vertical level keeps the atoms of its first charge, and has no attraction between electron and hole. Each method's edges are its own highest filled and lowest empty levels of the same cell with nothing added. They can be tail states, and they and the film's own traps can lie on the miscoordinated atoms that a fast quench leaves. U is the level at which a charge gains an electron less that at which it loses one. It is given only at sites where every carrier is on or beside the defect, so its mean needn't be the difference of the mean levels. A carrier counts as spread if under about half of it lies in a sphere of 15 atoms' volume. So small a cell can't hold a shallow, hydrogen-like state. A state with no unpaired electron is spin-restricted. Each method has its own state of each charge, which is the lowest that it found, except that one with a spread carrier has to be 0.7 eV lower to count, and one with a carrier trapped elsewhere 0.5 eV. Charges that weren't tried can be lower, as the film itself can trap further carriers. A bond is any contact within 0.45 Å of the covalent radii's sum that no third atom bridges at over 80°. Formation energies have the Fermi level at the method's own valence edge, and exchange atoms with Cl₂ molecules and O₂ molecules. They leave out what the glass itself gained, where undoing the defect shows a gain.", "charges_tried": ["+1", "0", "−1"], "sites": 6, "levels": [{"charges": "+1/0", "above_valence_edge_in_hse06_ev": {"mean": 4.8, "standard_deviation": 0.27, "sites": 6}, "below_conduction_edge_in_hse06_ev": {"mean": 0.93, "standard_deviation": 0.22, "sites": 6}, "above_valence_edge_by_site_in_hse06_ev": [5.03, 4.99, 5.08, 4.58, 4.43, 4.67], "above_valence_edge_where_all_carriers_are_on_or_beside_the_defect_in_hse06_ev": {"mean": 5.01, "standard_deviation": 0.02, "sites": 2}, "above_valence_edge_in_r2scan_ev": {"mean": 3.92, "standard_deviation": 0.26, "sites": 6}, "notes_on_hse06": ["At 4 of the 6 sites a carrier lies mainly on the film's atoms beyond the defect's first neighbours at charge 0, in a trap that the film has anyway or that the defect made.", "At 2 of the 6 sites the spin changes on the atoms beside the Cl, and hardly on the Cl itself."]}, {"charges": "0/−1", "above_valence_edge_in_hse06_ev": {"mean": 4.54, "standard_deviation": 0.4, "sites": 6}, "below_conduction_edge_in_hse06_ev": {"mean": 1.19, "standard_deviation": 0.38, "sites": 6}, "above_valence_edge_by_site_in_hse06_ev": [5.06, 4.54, 3.84, 4.51, 4.69, 4.62], "above_valence_edge_where_all_carriers_are_on_or_beside_the_defect_in_hse06_ev": {"mean": 4.8, "standard_deviation": 0.36, "sites": 2}, "above_valence_edge_in_r2scan_ev": {"mean": 3.74, "standard_deviation": 0.36, "sites": 6}, "notes_on_hse06": ["At 3 of the 6 sites a carrier lies mainly on the film's atoms beyond the defect's first neighbours at charge 0 and −1, in a trap that the film has anyway or that the defect made.", "At 2 of the 6 sites the spin changes on the atoms beside the Cl, and hardly on the Cl itself.", "At 1 of the 6 sites a carrier lies mainly on the film's atoms beyond the defect's first neighbours at charge 0, in a trap that the film has anyway or that the defect made."]}, {"charges": "+1/−1", "above_valence_edge_in_hse06_ev": {"mean": 4.67, "standard_deviation": 0.21, "sites": 6}, "below_conduction_edge_in_hse06_ev": {"mean": 1.06, "standard_deviation": 0.16, "sites": 6}, "above_valence_edge_by_site_in_hse06_ev": [5.04, 4.77, 4.46, 4.55, 4.56, 4.65], "above_valence_edge_where_all_carriers_are_on_or_beside_the_defect_in_hse06_ev": {"mean": 4.82, "standard_deviation": 0.2, "sites": 3}, "above_valence_edge_in_r2scan_ev": {"mean": 3.83, "standard_deviation": 0.2, "sites": 6}, "notes_on_hse06": ["At 3 of the 6 sites a carrier lies mainly on the film's atoms beyond the defect's first neighbours at charge −1, in a trap that the film has anyway or that the defect made."]}], "vertical_levels": [{"from_charge": "0", "to_charge": "+1", "above_valence_edge_in_hse06_ev": {"mean": 3.1, "standard_deviation": 0.64, "sites": 2}, "below_conduction_edge_in_hse06_ev": {"mean": 2.84, "standard_deviation": 0.57, "sites": 2}, "above_valence_edge_by_site_in_hse06_ev": [3.55, 2.64, null, null, null, null], "notes_on_hse06": ["At 4 of the 6 sites there is no value, as a carrier lay away from the defect, the orbital nearest the gap wasn't the defect's, the changed state wasn't found on it, or a calculation failed. The mean leaves such sites out."]}, {"from_charge": "0", "to_charge": "−1", "above_valence_edge_in_hse06_ev": {"mean": 6.05, "standard_deviation": 0.28, "sites": 2}, "below_conduction_edge_in_hse06_ev": {"mean": -0.12, "standard_deviation": 0.21, "sites": 2}, "above_valence_edge_by_site_in_hse06_ev": [6.25, 5.85, null, null, null, null], "notes_on_hse06": ["At 1 of the 6 sites it lies within the conduction band.", "At 4 of the 6 sites there is no value, as a carrier lay away from the defect, the orbital nearest the gap wasn't the defect's, the changed state wasn't found on it, or a calculation failed. The mean leaves such sites out."]}, {"from_charge": "−1", "to_charge": "0", "above_valence_edge_in_hse06_ev": {"mean": 3.41, "standard_deviation": 0.42, "sites": 2}, "below_conduction_edge_in_hse06_ev": {"mean": 2.52, "standard_deviation": 0.35, "sites": 2}, "above_valence_edge_by_site_in_hse06_ev": [3.71, 3.12, null, null, null, null], "notes_on_hse06": ["At 4 of the 6 sites there is no value, as a carrier lay away from the defect, the orbital nearest the gap wasn't the defect's, the changed state wasn't found on it, or a calculation failed. The mean leaves such sites out."]}], "u_by_charge_in_hse06_ev": {"0": {"mean": -0.21, "standard_deviation": 0.34, "sites": 2}}, "states_in_hse06": [{"charge": "+1", "sites_where_it_is_the_lowest_of_the_charges_tried_somewhere_in_the_gap": 6, "sites_by_unpaired_electrons": {"0": 6}, "bonds_of_the_added_Cl": {"Al": {"mean_number": 1.3, "mean_length_angstrom": 2.27}, "Hf": {"mean_number": 1.0, "mean_length_angstrom": 2.53}}, "formation_energy_in_hse06_ev": {"mean": 0.42, "standard_deviation": 0.76, "sites": 6}, "formation_energy_in_r2scan_ev": {"mean": 1.24, "standard_deviation": 0.78, "sites": 6}}, {"charge": "0", "sites_by_where_its_carriers_lie": {"some trapped elsewhere in the film": 4, "on or beside the defect": 2}, "sites_where_it_is_the_lowest_of_the_charges_tried_somewhere_in_the_gap": 2, "sites_by_unpaired_electrons": {"1": 6}, "sites_by_element_with_most_spin": {"Hf": 5, "Al": 1}, "the_guests_spin_and_bonds_are_of": "the 2 of these sites with no carrier elsewhere", "spin_on_the_added_Cl_where_the_state_has_unpaired_electrons": {"mean": 0.1, "standard_deviation": 0.0, "sites": 2}, "bonds_of_the_added_Cl": {"Hf": {"mean_number": 1.5, "mean_length_angstrom": 2.6}, "Al": {"mean_number": 1.5, "mean_length_angstrom": 2.39}}, "formation_energy_in_hse06_ev": {"mean": 5.22, "standard_deviation": 0.86, "sites": 6}, "formation_energy_in_r2scan_ev": {"mean": 5.16, "standard_deviation": 0.89, "sites": 6}}, {"charge": "−1", "sites_by_where_its_carriers_lie": {"on or beside the defect": 3, "some trapped elsewhere in the film": 3}, "sites_where_it_is_the_lowest_of_the_charges_tried_somewhere_in_the_gap": 6, "sites_by_unpaired_electrons": {"0": 6}, "the_guests_spin_and_bonds_are_of": "the 3 of these sites with no carrier elsewhere", "bonds_of_the_added_Cl": {"Al": {"mean_number": 2.0, "mean_length_angstrom": 2.38}, "Hf": {"mean_number": 1.0, "mean_length_angstrom": 2.62}}, "formation_energy_in_hse06_ev": {"mean": 9.76, "standard_deviation": 0.65, "sites": 6}, "formation_energy_in_r2scan_ev": {"mean": 8.9, "standard_deviation": 0.72, "sites": 6}}], "film": {"cells": 6, "atoms_in_a_cell": {"Al": 28, "Hf": 14, "O": 70}, "atoms_of_all_its_cells_by_number_of_bonds_in_r2scan": {"Al": {"4": 67, "5": 84, "6": 17}, "Hf": {"5": 4, "6": 35, "7": 39, "8": 6}, "O": {"2": 12, "3": 315, "4": 93}}, "density_in_r2scan_rvv10_g_per_cm3": 5.79, "static_dielectric_constant_in_r2scan": 13.41, "electronic_dielectric_constant_in_r2scan": 3.41, "gap_in_hse06_ev": 5.73, "gap_in_r2scan_ev": 4.59, "cells_found_to_trap_one_hole_stably_with_nothing_added_in_hse06": "6 of 6", "level_of_that_hole_above_valence_edge_in_hse06_ev": {"mean": 0.83, "standard_deviation": 0.22, "sites": 6}, "cells_found_to_trap_one_electron_stably_with_nothing_added_in_hse06": "6 of 6", "level_of_that_electron_above_valence_edge_in_hse06_ev": {"mean": 5.22, "standard_deviation": 0.3, "sites": 6}}, "run_times": ["a batch of r²SCAN relaxations in our DFT code, 82 runs (112 atoms): 14 to 1,280 s each on 16 vCPUs (AMD EPYC, Intel Xeon).", "a batch of r²SCAN single points in our DFT code, 6 runs (112 atoms): 10 to 14 s each on 16 vCPUs (AMD EPYC).", "a batch of HSE06 relaxations in our DFT code, 32 runs (2 to 112 atoms): 10 to 1,336 s each on 16 vCPUs (AMD EPYC, Intel Xeon).", "a batch of HSE06 single points in our DFT code, 9 runs (112 atoms): 27 to 442 s each on 16 vCPUs (AMD EPYC)."]}